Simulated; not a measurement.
{"step": "H in a bond of the channel → H on the interface's O, in a cell of charge +1", "site": "one of the stack's own O atoms", "place": "1.2 Å into the amorphous HfO₂ from interface 2, the lower (001) face of Si under HfO₂", "stack": "HfO₂ on Si(001)", "series": ["a proton that crosses the interface in a stack of HfO₂ on Si(001)"], "model": "The clean cell has 237 atoms and is 10.9 × 10.9 Å in the plane. It repeats 17 Å of Si and 14 Å of amorphous HfO₂, with no vacuum. The cell is a periodic stack of 17 Å of Si(001), at its own r²SCAN lattice in the plane, and 14 Å of amorphous HfO₂, of about 10.0 g/cm³. The channel's two faces have 24 Si–O and 4 Si–H bonds, and 2 Si–Si between their own atoms. The film has just enough oxygen to close every shell. The learned potentials NEP89 and PET-MAD melted the film and cooled it over about 160 ps, with restraints that kept the faces' chosen bonds, the layers and a small dipole, and kept it from crystallising. It was chosen from several such quenches for a clean gap and a weak field in the channel, in r²SCAN. r²SCAN made and undid 24 defects in it, to let it settle, and relaxed its atoms and its period. A real interface has many local structures, and this is only one model.", "method": "Plane-wave PAW DFT in our DFT code, with waves that fade out about a cutoff of 510 eV and end at 561, the one k-point (¼, ¼, ¼) and 0.01 eV of Gaussian smearing. A model of springs sketched routes for this step, with its possible partners and the sides from which they meet. A learned potential followed those, and proposed 2 routes. The meta-GGA r²SCAN took a single point at each one's top, and relaxed the ends of each, with all atoms free in a fixed lattice. It ran a climbing-image nudged elastic band of five inner images on 2 of them, and the one with about the lowest top is given, with a preference for the named bonds and for low ends. The screened hybrid HSE06 then relaxed that route's ends and band again. The values in the double range-separated hybrid HISS are single points on HSE06's structures. A charge's periodic images are removed by this study's own solution of Komsa and Pasquarello's model for layered dielectrics. A band edge is the bulk's in the same functional, lined up by the potential in its layer. Every functional's start, top and end were solved with a search for lower electronic states. This is one step at one site of one model, and another mechanism can be lower. The energies have no vibrations, tunnelling or temperature.", "known_errors": "Against 10 measured activation energies of H₂'s reaction with dangling bonds and of the H's loss, with zero-point terms, HSE06 was 0.35 eV off on average (16% of their size). That missed our marks, but beat predicting no change between like cases. The others' mean misses were: HISS 0.36 eV (17%), r²SCAN 0.39 eV (18%). At the Si and Ge of a channel, its barriers counted from H₂ in the gas were on average 0.33 eV too low (21%), and its energies to free an H atom 0.48 eV too high (18%). Some of the measured barriers count from H₂ dissolved in the oxide, which could move that first error by 0.1 eV (6%) either way. Those are all in Si, SiGe, SiC or SiO₂, and no other material's, passivant's or step's energy was checked. In 162 cases drawn at random, a wider search from another seed found a top over 0.1 eV lower in r²SCAN for 11, by up to 1.05 eV (65% of its barrier). In 124 cases, VASP's r²SCAN barrier on the same structures differed by 0.01 eV on average (0.9%).", "notes": ["In r²SCAN another route's start, with the reactants placed otherwise, lies 0.15 eV under this one's, so the barrier from there is that much higher."], "conventions": "The reaction energy is the end's less the start's. Each is this route's own local minimum, with the reactants or the products side by side, and their lowest form can lie well under it. Atoms keep their numbers in the clean stack, but for added ones and the site's own H, which follow those, and z runs across the layers. Each near atom is given in one periodic image, so a bond may cross the cell's edge. An IAO charge is an atom's charge in our DFT code's intrinsic atomic orbitals. This thin cell's gap is wider than the bulk's, so it can hold a carrier on atoms that it would leave in a thick layer.", "bonds_in_HSE06": {"broken": ["Si1–H238", "Si16–H238"], "formed": ["Si1–Si16", "O119–H238"]}, "barrier_eV": {"HSE06": 1.13, "HISS": 1.35, "r²SCAN": 1.09}, "reverse_barrier_eV": {"HSE06": 1.9, "HISS": 2.08, "r²SCAN": 1.76}, "reaction_energy_eV": {"HSE06": -0.77, "HISS": -0.73, "r²SCAN": -0.66}, "agreement_of_the_functionals": {"spread_of_the_barrier": "0.26 eV, or 23% of HSE06's barrier", "all_give_the_reaction_energy_one_sign": true}, "paths": {"HSE06": {"distance_along_it_angstrom": [0.0, 0.57, 1.31, 1.94, 2.8, 3.61, 4.62], "uncorrected_energy_eV": [0.0, 0.06, 0.37, 1.14, -0.39, -0.67, -0.75], "lengths_angstrom": {"Si1–Si16": [3.08, 3.08, 2.84, 2.52, 2.37, 2.35, 2.36], "Si1–H238": [1.65, 1.65, 1.72, 1.75, 2.15, 2.31, 2.34], "Si8–H238": [3.23, 3.02, 2.66, 2.63, 2.86, 3.35, 3.61], "Si16–H238": [1.58, 1.56, 1.55, 1.82, 2.69, 3.19, 3.35], "O119–H238": [2.47, 2.33, 2.04, 1.42, 0.97, 0.97, 0.97]}}, "r²SCAN": {"distance_along_it_angstrom": [0.0, 0.65, 1.25, 1.85, 2.59, 3.47, 4.16], "uncorrected_energy_eV": [0.0, 0.09, 0.42, 1.1, -0.2, -0.59, -0.64], "lengths_angstrom": {"Si1–Si16": [3.08, 3.06, 2.78, 2.5, 2.38, 2.35, 2.35], "Si1–H238": [1.64, 1.65, 1.74, 1.77, 2.1, 2.32, 2.35], "Si8–H238": [3.26, 2.97, 2.62, 2.63, 2.84, 3.33, 3.61], "Si16–H238": [1.58, 1.56, 1.55, 1.83, 2.58, 3.18, 3.35], "O119–H238": [2.47, 2.29, 2.03, 1.42, 0.97, 0.97, 0.97]}}}, "hydrogen's_vibrations_in_r²SCAN": {"moving_atoms_with_all_others_held": ["H238"], "harmonic_modes_per_cm": {"start": [561, 853, 1935], "top": ["1214i", 718, 1278], "end": [492, 1027, 3490]}, "zero_point_energy_to_add_eV": {"barrier": {"H": -0.084, "D": -0.059}, "reverse_barrier": {"H": -0.187, "D": -0.132}, "reaction_energy": {"H": 0.103, "D": 0.073}}}, "rates": {"about": "Estimates as (kT/h) exp(−barrier/kT), with any zero-point term above, and with no entropy or tunnelling. They are for atoms that already lie as at that end, so the supply of a reactant isn't in them. A barrier under 0.15 eV has none, nor has a path with no top between its ends, or an end that is held or that lies over a dip. The isotope ratio is from the harmonic partition functions of the modes above. An error of 0.1 eV is a factor of 18 at 125 °C, and of 6 at 400 °C.", "forward at 125 °C": {"log10_per_second": {"HSE06": -0.3, "HISS": -3.1, "r²SCAN": 0.2}, "spread_in_decades": 3.3, "rate_over_that_with_D_for_every_moving_H": 2.2}, "forward at 400 °C": {"log10_per_second": {"HSE06": 5.3, "HISS": 3.7, "r²SCAN": 5.6}, "spread_in_decades": 1.9, "rate_over_that_with_D_for_every_moving_H": 1.7}, "reverse at 125 °C": {"log10_per_second": {"HSE06": -8.8, "HISS": -11.0, "r²SCAN": -7.0}, "spread_in_decades": 4.0, "rate_over_that_with_D_for_every_moving_H": 5.3}, "reverse at 400 °C": {"log10_per_second": {"HSE06": 0.3, "HISS": -1.0, "r²SCAN": 1.4}, "spread_in_decades": 2.4, "rate_over_that_with_D_for_every_moving_H": 2.8}}, "electrons_in_HSE06": {"gap of Si, eV": 1.13, "start": {"iao_charges": {"H238": -0.15, "Si8": 1.07, "Si16": 0.09, "O119": -0.85}}, "top": {"iao_charges": {"H238": 0.23, "Si8": 1.06, "Si16": -0.2, "O119": -0.84}}, "end": {"iao_charges": {"H238": 0.42, "Si8": 1.04, "Si16": -0.19, "O119": -0.78}}}, "ends_in_HSE06": {"start": [{"atom": "H238", "bonds_angstrom": {"Si16": 1.578, "Si1": 1.648}, "bond_angles_degrees": [145.2]}, {"atom": "Si8", "bonds_angstrom": {"O126": 1.604, "O116": 1.676, "Si15": 2.377, "Si16": 2.382}, "bond_angles_degrees": [95.9, 96.5, 105.6, 112.6, 119.7, 126.4]}, {"atom": "Si16", "bonds_angstrom": {"H238": 1.578, "Si22": 2.358, "Si19": 2.373, "Si8": 2.382}, "bond_angles_degrees": [95.7, 106.7, 107.0, 107.6, 110.1, 125.6]}, {"atom": "O119", "bonds_angstrom": {"Si1": 1.571, "Hf213": 2.048}, "bond_angles_degrees": [135.5]}], "end": [{"atom": "H238", "bonds_angstrom": {"O119": 0.969}}, {"atom": "Si8", "bonds_angstrom": {"O126": 1.616, "O116": 1.697, "Si15": 2.374, "Si16": 2.395}, "bond_angles_degrees": [94.7, 103.4, 106.7, 110.5, 118.6, 121.9]}, {"atom": "Si16", "bonds_angstrom": {"Si1": 2.357, "Si22": 2.371, "Si19": 2.383, "Si8": 2.395}, "bond_angles_degrees": [99.4, 102.8, 106.2, 113.8, 116.4, 118.7]}, {"atom": "O119", "bonds_angstrom": {"H238": 0.969, "Si1": 1.71, "Hf213": 2.314}, "bond_angles_degrees": [109.0, 118.6, 128.2]}]}, "near_atoms_in_HSE06_angstrom": {"start": {"H238": [0.28, 0.42, 1.14], "O119": [1.06, 0.88, -1.16], "Si1": [1.66, 0.7, 0.28], "Si16": [-0.55, -0.66, 1.93], "Si8": [-2.11, -1.62, 0.41], "O117": [2.51, -0.65, 0.26], "O126": [-1.81, -2.06, -1.1], "O116": [-3.19, -0.4, 0.04], "Hf213": [1.57, 0.26, -3.04], "O230": [-0.35, -0.55, -3.42], "O152": [-2.32, 0.98, -2.46], "Si22": [-1.75, 0.89, 3.25], "Si19": [0.99, -1.86, 3.28], "Si9": [2.54, 2.29, 1.77], "Hf153": [-2.9, -0.97, -2.49], "O167": [0.57, 1.93, -3.8], "H124": [-1.99, 3.71, -0.66], "Si5": [-4.3, 0.77, 0.48], "O202": [3.27, -1.01, -2.67], "O175": [3.08, 1.65, -3.13], "Hf223": [-1.25, 1.31, -4.33], "Si15": [-3.01, -3.2, 1.95], "O225": [-2.14, 3.14, -3.59], "Si31": [-3.07, -0.49, 4.63], "Si23": [-4.42, -1.86, 3.27], "O125": [-3.89, -4.6, -0.81]}, "top, those over 0.1 Å from the start": {"H238": [0.0, 0.0, 0.0], "O119": [0.81, 0.61, -0.99], "Si1": [1.59, 0.57, 0.46], "Si16": [-0.32, -0.49, 1.73], "O117": [2.73, -0.54, 0.17], "Hf213": [1.49, 0.18, -2.99], "Si22": [-1.59, 0.93, 3.17], "Si19": [1.05, -1.81, 3.2], "O167": [0.51, 1.87, -3.74], "Si5": [-4.19, 0.82, 0.55], "O175": [2.97, 1.58, -3.02], "Si31": [-2.95, -0.44, 4.56]}, "end, those over 0.1 Å from the start": {"H238": [-0.23, 1.02, -1.2], "O119": [0.72, 0.84, -1.07], "Si1": [1.28, 0.53, 0.52], "Si16": [-0.43, -0.51, 1.78], "O117": [2.42, -0.55, 0.06], "Hf213": [1.65, 0.16, -3.07], "O152": [-2.21, 0.95, -2.36], "Si9": [2.4, 2.25, 1.73], "O175": [3.07, 1.6, -3.03]}}, "other_routes_in_r²SCAN": ["Its top lies 0.12 eV over the given one's."], "run_times": ["r²SCAN relaxation in our DFT code (237 atoms): 120 s on 16 vCPUs (AMD EPYC).", "r²SCAN single point with a search for lower states in our DFT code, 4 runs (237 to 238 atoms): 243 to 1,029 s each on 16 vCPUs (AMD EPYC, Intel Xeon).", "sketches of the reaction's routes from a model of springs: 5 s on 2 vCPUs (AMD EPYC).", "searches for saddles and their ends with a learned potential, and not DFT (238 atoms): 16 s on one shared H100.", "r²SCAN single point in our DFT code, 2 runs (238 atoms): 85 to 89 s each on 16 vCPUs (Intel Xeon 6975P-C).", "r²SCAN relaxation of a reaction's end in our DFT code, 4 runs (238 atoms): 126 to 232 s each on 16 vCPUs (AMD EPYC, Intel Xeon).", "r²SCAN elastic band in our DFT code, 2 runs (238 atoms): 1,412 to 1,572 s each on 16 vCPUs (Intel Xeon).", "HSE06 relaxation in our DFT code (237 atoms): 712 s on 16 vCPUs (AMD EPYC).", "HSE06 single point with a search for lower states in our DFT code (237 atoms): 1,194 s on 32 vCPUs (AMD EPYC).", "HSE06 relaxation of a reaction's end in our DFT code, 2 runs (238 atoms): 740 to 1,262 s each on 16 vCPUs (AMD EPYC, Intel Xeon).", "HSE06 elastic band in our DFT code (238 atoms): 149 s on one H100.", "HSE06 single point with a search for lower states in our DFT code, 3 runs (238 atoms): 61 to 62 s each on one H100.", "HISS single point with a search for lower states in our DFT code, 3 runs (238 atoms): 78 to 81 s each on one H100.", "HISS single point with a search for lower states in our DFT code (237 atoms): 1,365 s on 32 vCPUs (AMD EPYC).", "r²SCAN displacements of hydrogen in our DFT code, 3 runs (238 atoms): 262 to 438 s each on 16 vCPUs (AMD EPYC, Intel Xeon)."]}